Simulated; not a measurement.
{"formula": "MgMoO4", "space_group": "C2/m", "property": "lattice thermal conductivity", "of": {"temperature_K": 600}, "method": {"name": "the phonons' Boltzmann equation with three-phonon, four-phonon and isotope scattering, and wave-like tunnelling between branches, on forces from r²SCAN", "program": "The DFT code, phono3py 4.13 and FourPhonon 1.3, with our own scripts for the force constants", "known_error": "In our tests near 300 K, some in PBEsol, crystals that were too anharmonic for this method or had imaginary modes came out at 0.3 to 4 times the measured value."}, "notes": ["Wavevectors q are in the reciprocal axes of the conventional cell.", "The remaining notes are on the crystal's structure and ground state.", "In a wide-gap oxide of Ti, V, Nb, Ta, Mo or W, the gap in r²SCAN is typically 0 to 15% below the measured edge of absorption, by our tests."], "caution": "Some of these results are doubtful; see the notes after them.", "structure": {"cell": {"a": 10.289, "b": 9.276, "c": 7.042, "beta": 107.12}, "sites": [["Mg", "4g", 0, 0.1793, 0], ["Mg", "4i", 0.201, 0, 0.3579], ["Mo", "4h", 0, 0.2496, 0.5], ["Mo", "4i", 0.2697, 0, 0.905], ["O", "4i", 0.1407, 0, 0.0392], ["O", "4i", 0.1995, 0, 0.6453], ["O", "8j", 0.0417, 0.1527, 0.3037], ["O", "8j", 0.1343, 0.3441, 0.0282], ["O", "8j", 0.1419, 0.3555, 0.6084]], "relaxed_in": "r²SCAN", "starting_structure": "a measured one from the Crystallography Open Database"}, "values": {"conductivity_W_per_m_K": null}, "ground_state": {"method": "r²SCAN", "program": "dft", "energy_above_hull_meV_per_atom": 0, "magnetic_order": "none"}, "notes_on_the_results": {"notes": ["The conductivity isn't settled, since the calculation gives its phonons a mean width of 12.6% of their frequencies, which is too wide for the method, whose limit is 8%. That width may be the method's error, since the crystal has stiff bonds, with phonons up to 1024 cm⁻¹, and where such bonds swing, as in a molecular ion, this method can overstate four-phonon scattering. Without four-phonon scattering, whose calculated rates are unsure once they are so high, the mean width would be 5.7%. The fitted force constants give no imaginary phonon.", "The solution itself came to 1.16 W/(m K), as a mean over directions. That and the figures below may be far off, and count as no values. In our tests, crystals that were too anharmonic mostly came out at 0.4 to 0.9 times their measured conductivities, but CuI at 4 times. The force constants were fitted to the forces in 70 randomly displaced supercells, with Born charges found by perturbation theory with r²SCAN.", "By direction, the solution came to 1.15 W/(m K) along a, 1.12 along b and 1.21 along c.", "The heat capacity is 2.79 MJ/(m³ K). In displacements as large as classical thermal motion's, the cubic forces are 20% of the harmonic ones. The strongest bonds set that figure, which says little of a loosely held atom. Over all the modes, most of which carry little heat, the phonons' widths are on average 12.6% of their frequencies, and would be 5.7% without four-phonon scattering. Four-phonon collisions make 40% of the scattering of those that carry the heat.", "Half of the heat is carried by phonons below 85 cm⁻¹, and nine tenths below 381, in a spectrum that reaches 1024 and whose widest gap runs from 478 to 725. Half is carried by free paths of over 0.91 nm, in modes that hold 2.2% of the heat capacity. Half is carried by phonons that are faster than 2.2 km/s, and half by those that live longer than 0.48 ps. These medians follow whichever modes still carry the heat, so more scattering can raise them.", "By frequency, in steps of 100 cm⁻¹ from zero, the shares of the heat are 55, 19, 10, 7, 3, 0, 0 and 2%, with 4% above 800. By branch, counted from the lowest at each wavevector, the first 6 carry 12, 26, 2, 5, 5 and 2%, and the other 66 together 47%.", "These are the 8 modes with the largest shares of the heat on this mesh of 250 wavevectors, each with its number of equivalent wavevectors, its frequency, speed and lifetime, and their joint share: branch 2 at q = (0, 0, 1/5), ×2, 27 cm⁻¹, 2.8 km/s, 14 ps, 6.2%; branch 2 at q = (1/5, 1/5, 0), ×4, 29 cm⁻¹, 2.9 km/s, 5.0 ps, 3.2%; branch 2 at q = (1/5, 0, −1/5), ×2, 37 cm⁻¹, 3.6 km/s, 3.1 ps, 2.3%; branch 2 at q = (1/5, 0, 1/5), ×2, 46 cm⁻¹, 3.9 km/s, 3.7 ps, 2.2%; branch 2 at q = (0, 1/5, 0), ×2, 28 cm⁻¹, 3.9 km/s, 3.3 ps, 2.2%; branch 1 at q = (1/5, 1/5, 1/5), ×4, 41 cm⁻¹, 2.8 km/s, 3.7 ps, 2.1%; branch 2 at q = (0, 1/5, 1/5), ×4, 42 cm⁻¹, 3.6 km/s, 1.7 ps, 2.0%; branch 1 at q = (2/5, 0, 0), ×2, 40 cm⁻¹, 3.1 km/s, 6.2 ps, 2.0%. The modes nearest Γ also stand for the longer waves that the mesh misses, so their shares, and those of the lowest frequencies, depend on the mesh. The four-phonon rates are sampled at random, so the lifetime and share of a mode that is scattered mostly that way can be far off.", "It would be 58% higher without four-phonon scattering, the same with one isotope of each element, and 1% lower by relaxation times, which treat every collision as resisting the flow. Tunnelling between modes gives 66% of it, or 0.77 W/(m K), which is left out of the shares of the heat above. Tunnelling isn't calculated again for any figure in grains, with one isotope or without four-phonon scattering. Our own correction for the longest sound waves, which phono3py's mesh samples poorly, gives 4% of the conductivity. In grains of 100 nm, whose walls scatter every phonon, it is 1.14 W/(m K), or 98% as much.", "At 600 K its phonons are strongly damped. Heat then also shifts their frequencies, which is left out, and can change the value by a third or more. The widths and the four-phonon share may be too high, and the conductivity too low, since the crystal has stiff bonds, with phonons up to 1024 cm⁻¹, and where such bonds swing, as in a molecular ion, this method can overstate four-phonon scattering.", "In its harmonic spectrum, by frozen waves, a mode at Γ or on the zone's boundary is too soft, beside the calculation's noise, to be sure of its frequency or that it's real."]}, "run_times": {"this_property": ["Drawing of randomly displaced supercells: 2 s on 4 vCPUs (AMD EPYC).", "r²SCAN single point, 74 runs: from 6 s (72 atoms, 4 k-points) to 30 s (120 atoms, 2×2×2 k-mesh) on 16 vCPUs (AMD EPYC), summing to 17 min.", "r²SCAN DFPT permittivity and Born charges with their ground state (24 atoms, 36 k-points, further k-points of its own for the field's response): 14 s on 16 vCPUs (AMD EPYC).", "phono3py and FourPhonon, phonon Boltzmann transport with three-phonon scattering and randomly sampled four-phonon processes, after a fit of force constants to given forces (24 atoms, 250 three-phonon q-points): 5.2 min on 16 vCPUs (AMD EPYC).", "Together these used 6.0 vCPU-hours."]}}